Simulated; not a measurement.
{"formula": "Ag2HgI3Br", "space_group": "Cm", "property": "Bader charges", "method": {"name": "r²SCAN+rVV10, with Bader's analysis of the density", "program": "our DFT code", "known_error": "In our tests on over 100 crystals, our DFT code's and VASP's mean charges of an element differed by 0.01 e in the median, and by about 0.3 e at most, in perchlorates, where our DFT code's match a calculation with all the electrons."}, "notes": ["A Bader charge is not an oxidation state: in a salt it's usually smaller, and in an alloy it also counts how the atoms share the space.", "Our own script averages the atoms' charges, and gives any maximum of the density on a bond between two like atoms of a non-metal or metalloid to those atoms.", "The values leave out spin–orbit coupling.", "The remaining notes are on the crystal's structure and ground state.", "r²SCAN+rVV10 puts Cu's and Ag's filled d levels too high, so such a compound's gap is typically 1 to 2 eV too narrow, and can close.", "With spin–orbit coupling a gap in r²SCAN+rVV10 is usually too narrow, so it needn't be nearer the real one than the gap without."], "values": {"mean_charges_e": {"Ag": 0.37, "Hg": 0.5, "I": -0.25, "Br": -0.47}, "mean_basin_volumes_Å3": {"Ag": 25.1, "Hg": 27.7, "I": 43.7, "Br": 36.6}}, "structure": {"cell": {"a": 8.852, "b": 8.912, "c": 6.228, "beta": 91.08}, "sites": [["Ag", "4b", 0, 0.2334, 0], ["Hg", "2a", 0.2642, 0, 0.508], ["I", "2a", 0.5174, 0, 0.2446], ["I", "4b", 0.2452, 0.2746, 0.7219], ["Br", "2a", 0.9976, 0, 0.2687]], "relaxed_in": "r²SCAN+rVV10", "starting_structure": "a calculated one from the Open Quantum Materials Database"}, "ground_state": {"method": "r²SCAN+rVV10", "program": "our DFT code", "energy_above_hull_meV_per_atom": 23, "magnetic_order": "none"}, "run_times": {"this_property": ["Our DFT code, r²SCAN+rVV10 single point with Bader charges (7 atoms, 144 k-points): 52 s on 4 vCPUs (Intel Xeon)."]}}